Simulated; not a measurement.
{"formula": "MnAlPa2O8", "space_group": "C2/m", "property": "band gap", "method": {"name": "HSE06, without phonons or spin–orbit coupling, but for the values that name the coupling", "program": "dft", "known_error": "In our tests on 44 magnetic insulators of 3d metals, HSE06 missed the measured gap, mostly an edge of absorption, by 0.7 eV on average, and was usually too wide."}, "notes": ["Whether the gap is direct is judged in the zone of the magnetic cell, which is twice as large as the crystal's primitive cell and folds its bands.", "Excitations within a partly filled d shell can absorb light far below this gap.", "That is with the moments along c, and is only an estimate, since a magnet's band edges may be other states in the two methods.", "The remaining notes are on the crystal's structure and ground state.", "Few compounds of Pa have been made, so a missing competing phase is likelier than usual.", "r²SCAN can choose the wrong magnetic order, or give one to a crystal that really has none."], "structure": {"cell": {"a": 6.732, "b": 6.37, "c": 7.112, "beta": 95.51}, "sites": [["Mn", "2a", 0, 0, 0], ["Al", "2c", 0, 0, 0.5], ["Pa", "4i", 0.4935, 0, 0.2538], ["O", "4g", 0, 0.2937, 0], ["O", "4h", 0, 0.2897, 0.5], ["O", "4i", 0.1726, 0, 0.2371], ["O", "4i", 0.2003, 0, 0.7014]], "relaxed_in": "r²SCAN", "starting_structure": "a calculated one from the Alexandria database"}, "values": {"band_gap_eV": 3.34, "gap_type": "indirect", "least_direct_gap_eV": 3.47, "band_gap_with_spin_orbit_eV": 3.28}, "ground_state": {"method": "r²SCAN", "program": "dft", "energy_above_hull_meV_per_atom": 134, "band_gap_eV": 2.11, "band_gap_with_spin_orbit_eV": 2.04, "magnetic_order": "antiferromagnetic"}, "notes_on_the_results": {"notes": ["The gap with spin–orbit coupling is HSE06's, less the 0.06 eV that the coupling takes from the gap in r²SCAN on this structure."]}, "run_times": {"this_property": ["HSE06 single point with band energies (24 atoms, 24 k-points, bands at 5 k-points, spin-polarised): 3.2 min on 16 vCPUs (AMD EPYC)."]}}